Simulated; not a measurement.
{"material": "LaAl₀.₇₅Sc₀.₂₅O₃/SrHf₀.₂₅Ge₀.₇₅O₃ on LaAl₀.₇₅Sc₀.₂₅O₃(001)", "family": "junctions of perovskite oxides", "design": {"substrate": "LaAl0.75Sc0.25O3", "face": "001", "first": "LaAl0.75Sc0.25O3", "second": "SrHf0.25Ge0.75O3"}, "junction": "LaAl₀.₇₅Sc₀.₂₅O₃/SrHf₀.₂₅Ge₀.₇₅O₃ on LaAl₀.₇₅Sc₀.₂₅O₃(001)", "structure": "perovskite", "substrate": "LaAl₀.₇₅Sc₀.₂₅O₃", "face": "(001)", "method": {"program": "dft", "version": "0.2.0 for most permittivities and relaxations of superlattices", "settings": "PAW at 520 eV. Each layer is relaxed in r²SCAN as a strained bulk crystal. Its band edges are those of a dielectric-dependent hybrid, which is PBE0 with its share of exact exchange set once to the inverse of the layer's electronic permittivity in r²SCAN. r²SCAN adds the shifts from a finer k-mesh and from spin–orbit coupling. The potentials at the atoms of an r²SCAN superlattice line up the two layers, whose middles are held while the interfaces relax, and the barriers are the mean of its two interfaces'."}, "check_against_measurements": {"summary": "The barrier for holes was compared with five measured junctions (Schafranek et al., 2011; Treske et al., 2015; Baniecki et al., 2017; Kim et al., 2019; Hoffmann et al., 2026), which are too few for a verdict. Two of the five are photoemission values that their authors think 0.3 and 0.4 eV too small, and two more junctions were left out since laboratories disagree. Its mean error was 0.58 eV in a value, more than the measured values' mean size of 0.34 eV, and 0.43 eV in a change between two junctions, which beats predicting no change (0.73 eV) only through one of the five. Two barriers calculated as 1.1 eV were measured as 0.16 and 0.30 eV, and one calculated as −0.54 eV as 0.15 eV. HSE06, which hadn't been chosen beforehand, did better on the same five, with 0.37 eV in a value and 0.16 eV in a change. The barrier for electrons did worse than predicting no change, with a mean error of 1.2 eV on six junctions, whose values were derived from valence offsets and gaps, or from tunnelling fits that their authors call underestimates (Kim et al., 2017 and 2019; Cho et al., 2021). Alloys and the gaps are unchecked.", "properties": {"barrier for holes": {"bar": "missed, with too few cases, an error in a change of 0.43 eV, against a bar of 0.35 and 0.73 for predicting no change, and an error in a value of 0.58 eV, against a bar of 0.17", "least_change_taken_as_resolved": "0.75 eV"}}, "failed": {"barrier for electrons": "an error in a change of 0.83 eV, against a bar of 0.13 and 0.27 for predicting no change"}}, "warnings": "An alloy is one small ordered cell, the interfaces are undoped, and the atoms don't vibrate. Whether a layer could be grown, or would relax its strain, separate or take another structure, is untested. Each bulk layer keeps a centre of inversion, so a ferroelectric is calculated unpolarised. The superlattice's free planes can polarise. In five junctions with a titanate, barring their moves in the plane changed the r²SCAN line-up by up to 0.05 eV. Relaxed in the DFT code's r²SCAN, eleven alloys' lattice constants lay from 0.1% below to 0.8% above the interpolated ones, so an alloy's strains can be out by that much. Two B cations in equal amounts are in rock-salt order, whose gap may be far from a random alloy's. The layers share an AO plane at one interface and a BO₂ plane at the other, and the barriers are the mean of the two. Those planes leave no charge even where the cations' valences differ, so any electron gas is left out.", "definitions": "The barrier for electrons is the second layer's conduction edge less the first's, and that for holes is the first's valence edge less the second's. Of the four methods, the last is the result, and the only one that the check against measurements speaks of. The substrate only sets the lattice in the plane. Strain is positive under tension, against a lattice that in an alloy is interpolated linearly between calculated ones.", "barriers_from_the_first_layer_into_the_second_eV": {"r²SCAN": {"electrons": -1.456, "holes": -0.042}, "HSE06": {"electrons": -1.395, "holes": 0.023}, "dielectric-dependent hybrid": {"electrons": -1.351, "holes": 0.156}, "that hybrid with spin–orbit coupling": {"electrons": -1.353, "holes": 0.17}}, "calculated_alignment": "staggered (type II)", "layers": [{"material": "LaAl₀.₇₅Sc₀.₂₅O₃", "is_an_ordered_model_of_an_alloy": true, "strains_along_the_cell_vectors_in_the_plane_percent": [0.0, 0.0], "principal_strains_in_the_plane_percent": [0.0, 0.0], "strain_along_the_growth_percent": 0.28, "mean_bonds_A": {"Al–O": 1.918, "Sc–O": 2.054}, "mean_B_O_B_angles_degrees": {"in the plane": 162.6, "across the plane": 165.8}, "electronic_permittivity_r2scan": 4.49, "share_of_exact_exchange": 0.223, "orbitals_of_the_edges_r2scan": {"valence": {"O 2p": 0.975, "La 5p": 0.013, "La 4f": 0.007}, "conduction": {"O 2s": 0.048, "O 2p": 0.045, "Sc 3d": 0.005, "La 5d": 0.798, "La 4f": 0.103}}, "gap_eV": {"r²SCAN": 4.489, "HSE06": 5.442, "dielectric-dependent hybrid": 5.95, "that hybrid with spin–orbit coupling": 5.934}, "structure_before_relaxing_A": {"symbols": ["O", "O", "O", "O", "O", "O", "O", "O", "O", "O", "O", "O", "Al", "Al", "Al", "Sc", "La", "La", "La", "La"], "cell": [[5.455, 0.0, 0.0], [0.0, 5.455, 0.0], [0.0, 0.0, 7.715]], "positions": [[1.227375, 1.500125, -0.192863], [3.954875, 1.227375, 0.192863], [1.500125, 4.227625, -0.192863], [4.227625, 3.954875, 0.192863], [0.272766, 0.0, 1.92875], [2.454734, 2.7275, 1.92875], [1.227375, 1.500125, 4.050363], [3.954875, 1.227375, 3.664637], [1.500125, 4.227625, 4.050363], [4.227625, 3.954875, 3.664637], [-0.272766, 0.0, 5.78625], [3.000266, 2.7275, 5.78625], [0.0, 0.0, 0.0], [2.7275, 2.7275, 0.0], [0.0, 0.0, 3.8575], [2.7275, 2.7275, 3.8575], [2.7275, 0.0, 1.92875], [0.0, 2.7275, 1.92875], [2.7275, 0.0, 5.78625], [0.0, 2.7275, 5.78625]]}, "structure_after_relaxing_A": {"symbols": ["O", "O", "O", "O", "O", "O", "O", "O", "O", "O", "O", "O", "Al", "Al", "Al", "Sc", "La", "La", "La", "La"], "cell": [[5.455, 0.0, 0.0], [0.0, 5.455, 0.0], [-0.006504, 0.053636, 7.736385]], "positions": [[1.435989, 1.328156, 7.519598], [4.182987, 1.446233, 0.086456], [1.265509, 4.062403, 7.64993], [4.012507, 4.18048, 0.216788], [0.221781, 0.119049, 1.905004], [2.511559, 2.645887, 1.833082], [1.045246, 1.580172, 4.073898], [3.896741, 1.071463, 3.769701], [1.551755, 4.437173, 3.966685], [4.403251, 3.928464, 3.662487], [5.226715, -0.065413, 5.831381], [2.936937, 2.862749, 5.903304], [-0.0, -0.0, -0.0], [2.7275, 2.7275, 0.0], [-0.003252, 0.026818, 3.868193], [2.724248, 2.754318, 3.868193], [2.721684, 0.005462, 1.889755], [0.008209, 2.706698, 1.873602], [2.726812, 0.048174, 5.846631], [-0.014712, 2.801938, 5.862783]]}}, {"material": "SrHf₀.₂₅Ge₀.₇₅O₃", "is_an_ordered_model_of_an_alloy": true, "strains_along_the_cell_vectors_in_the_plane_percent": [-0.42, -0.42], "principal_strains_in_the_plane_percent": [-0.42, -0.42], "strain_along_the_growth_percent": 0.88, "mean_bonds_A": {"Hf–O": 2.043, "Ge–O": 1.908}, "mean_B_O_B_angles_degrees": {"in the plane": 171.7, "across the plane": 180.0}, "electronic_permittivity_r2scan": 4.09, "share_of_exact_exchange": 0.245, "orbitals_of_the_edges_r2scan": {"valence": {"O 2p": 0.999}, "conduction": {"O 2s": 0.197, "O 2p": 0.204, "Hf 6s": 0.04, "Hf 5d": 0.008, "Ge 4s": 0.532, "Sr 5s": 0.013}}, "gap_eV": {"r²SCAN": 2.99, "HSE06": 4.07, "dielectric-dependent hybrid": 4.755, "that hybrid with spin–orbit coupling": 4.75}, "structure_before_relaxing_A": {"symbols": ["O", "O", "O", "O", "O", "O", "O", "O", "O", "O", "O", "O", "Hf", "Ge", "Ge", "Ge", "Sr", "Sr", "Sr", "Sr"], "cell": [[5.455, 0.0, 0.0], [0.0, 5.455, 0.0], [0.0, 0.0, 7.767584]], "positions": [[1.227375, 1.500125, -0.194166], [3.954875, 1.227375, 0.194166], [1.500125, 4.227625, -0.194166], [4.227625, 3.954875, 0.194166], [0.272783, 0.0, 1.941896], [2.454717, 2.7275, 1.941896], [1.227375, 1.500125, 4.077958], [3.954875, 1.227375, 3.689626], [1.500125, 4.227625, 4.077958], [4.227625, 3.954875, 3.689626], [-0.272783, 0.0, 5.825688], [3.000283, 2.7275, 5.825688], [0.0, 0.0, 0.0], [2.7275, 2.7275, 0.0], [0.0, 0.0, 3.883792], [2.7275, 2.7275, 3.883792], [2.7275, 0.0, 1.941896], [0.0, 2.7275, 1.941896], [2.7275, 0.0, 5.825688], [0.0, 2.7275, 5.825688]]}, "structure_after_relaxing_A": {"symbols": ["O", "O", "O", "O", "O", "O", "O", "O", "O", "O", "O", "O", "Hf", "Ge", "Ge", "Ge", "Sr", "Sr", "Sr", "Sr"], "cell": [[5.455, 0.0, 0.0], [0.0, 5.455, 0.0], [-8.3e-05, -8e-05, 7.816397]], "positions": [[1.267026, 1.593033, 7.816332], [3.861903, 1.267118, 0.000193], [1.593014, 4.187802, 7.816204], [4.187891, 3.861887, 6.6e-05], [8.8e-05, -0.000129, 2.057266], [2.727296, 2.727556, 2.011674], [1.399218, 1.327686, 3.908296], [4.127193, 1.399193, 3.907949], [1.327723, 4.055727, 3.908448], [4.055698, 4.127234, 3.908101], [5.454829, 4.9e-05, 5.759131], [2.727621, 2.727364, 5.804723], [-0.0, 0.0, -0.0], [2.7275, 2.7275, -0.0], [-4.2e-05, -4e-05, 3.908199], [2.727458, 2.72746, 3.908199], [2.727444, -7.2e-05, 2.045494], [-2.9e-05, 2.727454, 2.045459], [2.727473, -8e-06, 5.770903], [-5.5e-05, 2.727466, 5.770939]]}}], "superlattice": {"thicknesses_A": {"LaAl₀.₇₅Sc₀.₂₅O₃": 21.3, "SrHf₀.₂₅Ge₀.₇₅O₃": 25.4}, "atoms_held": [1, 3, 6, 8, 11, 14, 17, 20, 23, 26, 29, 31, 34, 36, 39, 42, 45, 48, 51, 53, 56, 59, 63, 66, 70, 73, 76, 79, 82, 85, 89, 92, 95, 98, 102, 105, 108, 111, 115, 118], "structure_before_relaxing_A": {"symbols": ["O", "O", "O", "O", "O", "O", "O", "O", "O", "O", "O", "O", "O", "O", "O", "O", "O", "O", "O", "O", "O", "O", "O", "O", "O", "O", "O", "O", "O", "O", "O", "O", "O", "Al", "Al", "Al", "Al", "Al", "Al", "Al", "Al", "Sc", "Sc", "Sc", "La", "La", "La", "La", "La", "La", "La", "La", "La", "La", "La", "O", "O", "O", "O", "O", "O", "O", "O", "O", "O", "O", "O", "O", "O", "O", "O", "O", "O", "O", "O", "O", "O", "O", "O", "O", "O", "O", "O", "O", "O", "O", "O", "O", "O", "O", "O", "O", "O", "O", "Hf", "Hf", "Hf", "Ge", "Ge", "Ge", "Ge", "Ge", "Ge", "Ge", "Ge", "Ge", "Ge", "Sr", "Sr", "Sr", "Sr", "Sr", "Sr", "Sr", "Sr", "Sr", "Sr", "Sr", "Sr", "Sr"], "cell": [[5.455, 0.0, 0.0], [0.0, 5.455, 0.0], [-0.018156, 0.147239, 46.678349]], "positions": [[1.424337, 1.421759, 46.461562], [1.435989, 1.328156, 7.519598], [1.429485, 1.381792, 15.255983], [4.176483, 1.499869, 7.822841], [4.169979, 1.553505, 15.559226], [1.253857, 4.156006, 46.591894], [1.265509, 4.062403, 7.64993], [1.259005, 4.116039, 15.386315], [4.006003, 4.234116, 7.953173], [3.999499, 4.287752, 15.689558], [0.221781, 0.119049, 1.905004], [0.215277, 0.172685, 9.641389], [0.208773, 0.226321, 17.377774], [2.511559, 2.645887, 1.833082], [2.505055, 2.699523, 9.569467], [2.498551, 2.753159, 17.305852], [1.045246, 1.580172, 4.073898], [1.038742, 1.633808, 11.810283], [1.032238, 1.687444, 19.546668], [3.896741, 1.071463, 3.769701], [3.890237, 1.125099, 11.506086], [3.883733, 1.178735, 19.242471], [1.551755, 4.437173, 3.966685], [1.545251, 4.490809, 11.70307], [1.538747, 4.544445, 19.439455], [4.403251, 3.928464, 3.662487], [4.396747, 3.9821, 11.398872], [4.390243, 4.035736, 19.135257], [5.226715, 5.389587, 5.831381], [5.220211, 5.443223, 13.567766], [2.936937, 2.862749, 5.903304], [2.930433, 2.916385, 13.639689], [2.923929, 2.970021, 21.376074], [-0.0, 0.0, -0.0], [5.448496, 0.053636, 7.736385], [5.441992, 0.107272, 15.47277], [2.720996, 2.781136, 7.736385], [2.714492, 2.834772, 15.47277], [5.451748, 0.026818, 3.868193], [5.445244, 0.080454, 11.604578], [5.43874, 0.13409, 19.340963], [2.724248, 2.754318, 3.868193], [2.717744, 2.807954, 11.604578], [2.71124, 2.86159, 19.340963], [2.721684, 5.460462, 1.889755], [2.71518, 0.059098, 9.62614], [2.708676, 0.112734, 17.362525], [0.008209, 2.706698, 1.873602], [0.001705, 2.760334, 9.609987], [-0.004799, 2.81397, 17.346372], [2.726812, 0.048174, 5.846631], [2.720308, 0.10181, 13.583016], [5.440288, 2.801938, 5.862783], [5.433784, 2.855574, 13.599168], [5.42728, 2.90921, 21.335553], [1.249202, 1.740592, 23.229093], [1.249119, 1.740512, 31.04549], [1.249036, 1.740432, 38.861887], [3.843996, 1.414597, 23.229351], [3.843913, 1.414517, 31.045748], [3.84383, 1.414437, 38.862145], [3.861903, 1.267118, 0.000193], [1.57519, 4.335361, 23.228965], [1.575107, 4.335281, 31.045362], [1.575024, 4.335201, 38.861759], [4.169984, 4.009366, 23.229224], [4.169901, 4.009286, 31.045621], [4.169818, 4.009206, 38.862018], [4.187891, 3.861887, 6.6e-05], [5.437181, 0.14735, 25.286424], [5.437098, 0.14727, 33.102821], [5.437015, 0.14719, 40.919218], [2.709389, 2.875035, 25.240832], [2.709306, 2.874955, 33.057229], [2.709223, 2.874875, 40.873626], [1.381311, 1.475165, 27.137454], [1.381228, 1.475085, 34.953851], [1.381145, 1.475005, 42.770248], [4.109286, 1.546672, 27.137107], [4.109203, 1.546592, 34.953504], [4.10912, 1.546512, 42.769901], [1.309816, 4.203206, 27.137606], [1.309733, 4.203126, 34.954003], [1.30965, 4.203046, 42.7704], [4.037791, 4.274713, 27.137259], [4.037708, 4.274633, 34.953656], [4.037625, 4.274553, 42.770053], [5.437005, 0.147608, 21.171892], [5.436922, 0.147528, 28.988289], [5.436839, 0.147448, 36.804686], [5.436756, 0.147368, 44.621083], [2.709714, 2.874843, 29.033881], [2.709631, 2.874763, 36.850278], [2.709548, 2.874683, 44.666675], [5.437093, 0.147479, 23.229158], [5.43701, 0.147399, 31.045555], [5.436927, 0.147319, 38.861952], [2.709593, 2.874979, 23.229158], [2.70951, 2.874899, 31.045555], [2.709427, 2.874819, 38.861952], [2.7275, 2.7275, -0.0], [5.437051, 0.147439, 27.137357], [5.436968, 0.147359, 34.953754], [5.436885, 0.147279, 42.770151], [2.709551, 2.874939, 27.137357], [2.709468, 2.874859, 34.953754], [2.709385, 2.874779, 42.770151], [2.709537, 0.147407, 25.274652], [2.709454, 0.147327, 33.091049], [2.709371, 0.147247, 40.907446], [5.437064, 2.874933, 25.274617], [5.436981, 2.874853, 33.091014], [5.436898, 2.874773, 40.907411], [2.709649, 0.147551, 21.183664], [2.709566, 0.147471, 29.000061], [2.709483, 0.147391, 36.816458], [2.7094, 0.147311, 44.632855], [5.437038, 2.874945, 29.000097], [5.436955, 2.874865, 36.816494], [5.436872, 2.874785, 44.632891]]}, "structure_after_relaxing_A": {"symbols": ["O", "O", "O", "O", "O", "O", "O", "O", "O", "O", "O", "O", "O", "O", "O", "O", "O", "O", "O", "O", "O", "O", "O", "O", "O", "O", "O", "O", "O", "O", "O", "O", "O", "Al", "Al", "Al", "Al", "Al", "Al", "Al", "Al", "Sc", "Sc", "Sc", "La", "La", "La", "La", "La", "La", "La", "La", "La", "La", "La", "O", "O", "O", "O", "O", "O", "O", "O", "O", "O", "O", "O", "O", "O", "O", "O", "O", "O", "O", "O", "O", "O", "O", "O", "O", "O", "O", "O", "O", "O", "O", "O", "O", "O", "O", "O", "O", "O", "O", "Hf", "Hf", "Hf", "Ge", "Ge", "Ge", "Ge", "Ge", "Ge", "Ge", "Ge", "Ge", "Ge", "Sr", "Sr", "Sr", "Sr", "Sr", "Sr", "Sr", "Sr", "Sr", "Sr", "Sr", "Sr", "Sr"], "cell": [[5.455, 0.0, 0.0], [0.0, 5.455, 0.0], [-0.018156, 0.147239, 46.678349]], "positions": [[1.42327, 1.467154, 46.577383], [1.435989, 1.328156, 7.519598], [1.424133, 1.388719, 15.239579], [4.176483, 1.499869, 7.822841], [4.165203, 1.553329, 15.5409], [1.293528, 4.175992, 46.63896], [1.265509, 4.062403, 7.64993], [1.262713, 4.122076, 15.371804], [4.006003, 4.234116, 7.953173], [3.998757, 4.288701, 15.680405], [0.128876, 0.081012, 1.850978], [0.215277, 0.172685, 9.641389], [0.207572, 0.232399, 17.337977], [2.605227, 2.698146, 1.790455], [2.505055, 2.699523, 9.569467], [2.495899, 2.745448, 17.283714], [1.028211, 1.591993, 3.990945], [1.038742, 1.633808, 11.810283], [1.054276, 1.668497, 19.487825], [3.869419, 1.051922, 3.760608], [3.890237, 1.125099, 11.506086], [3.948308, 1.25487, 19.178669], [1.560089, 4.449331, 3.914605], [1.545251, 4.490809, 11.70307], [1.462833, 4.473916, 19.354098], [4.421804, 3.903148, 3.681972], [4.396747, 3.9821, 11.398872], [4.338944, 4.082787, 19.105498], [5.243441, 5.402766, 5.817256], [5.220211, 5.443223, 13.567766], [2.918027, 2.857473, 5.887993], [2.930433, 2.916385, 13.639689], [2.900104, 2.925256, 21.391177], [0.01875, 0.015186, -0.073407], [5.448496, 0.053636, 7.736385], [5.441388, 0.111066, 15.45608], [2.720996, 2.781136, 7.736385], [2.713248, 2.835901, 15.462191], [5.439002, 0.022742, 3.83492], [5.445244, 0.080454, 11.604578], [5.439916, 0.144327, 19.258584], [2.729896, 2.757568, 3.851771], [2.717744, 2.807954, 11.604578], [2.701715, 2.868221, 19.312053], [2.717329, 5.463916, 1.827511], [2.71518, 0.059098, 9.62614], [2.708975, 0.119514, 17.349673], [0.002578, 2.721301, 1.82248], [0.001705, 2.760334, 9.609987], [-0.006122, 2.821936, 17.323363], [2.724703, 0.044443, 5.831917], [2.720308, 0.10181, 13.583016], [5.443696, 2.794786, 5.845486], [5.433784, 2.855574, 13.599168], [5.420224, 2.947677, 21.172138], [1.211809, 1.779931, 23.12146], [1.249119, 1.740512, 31.04549], [1.241723, 1.749287, 38.861779], [3.828794, 1.39873, 23.344218], [3.843913, 1.414517, 31.045748], [3.837814, 1.411826, 38.883947], [4.136982, 1.439354, 0.042767], [1.580987, 4.355008, 23.224566], [1.575107, 4.335281, 31.045362], [1.580272, 4.342937, 38.871178], [4.208153, 3.989594, 23.410188], [4.169901, 4.009286, 31.045621], [4.172766, 4.006955, 38.893235], [4.026411, 4.141964, 0.095255], [5.516092, 0.182386, 25.329679], [5.437098, 0.14727, 33.102821], [5.469877, 0.164092, 40.964457], [2.604263, 2.840394, 25.26515], [2.709306, 2.874955, 33.057229], [2.672356, 2.863732, 40.895142], [1.382311, 1.474689, 27.225776], [1.381228, 1.475085, 34.953851], [1.367986, 1.507273, 42.86654], [4.098479, 1.539382, 27.138071], [4.109203, 1.546592, 34.953504], [4.083817, 1.535198, 42.791207], [1.314915, 4.199816, 27.191735], [1.309733, 4.203126, 34.954003], [1.338776, 4.223794, 42.836983], [4.04145, 4.259368, 27.105791], [4.037708, 4.274633, 34.953656], [4.056713, 4.252242, 42.7583], [5.285503, 0.042989, 21.234026], [5.404146, 0.133021, 28.997977], [5.436839, 0.147448, 36.804686], [5.370202, 0.126113, 44.708095], [2.74317, 2.886566, 29.0538], [2.709631, 2.874763, 36.850278], [2.792007, 2.917621, 44.707985], [5.420793, 0.152603, 23.263909], [5.43701, 0.147399, 31.045555], [5.439309, 0.150978, 38.88902], [2.721746, 2.8862, 23.285404], [2.70951, 2.874899, 31.045555], [2.706836, 2.87646, 38.873839], [2.715483, 2.732359, -0.101289], [5.445257, 0.144997, 27.160802], [5.436968, 0.147359, 34.953754], [5.433554, 0.1512, 42.853959], [2.698232, 2.863664, 27.168054], [2.709468, 2.874859, 34.953754], [2.716204, 2.882694, 42.780768], [2.712004, 0.126872, 25.322569], [2.709454, 0.147327, 33.091049], [2.708547, 0.152383, 40.945904], [5.439423, 2.862443, 25.327305], [5.436981, 2.874853, 33.091014], [5.441011, 2.877565, 40.946169], [2.676989, 0.206155, 21.21172], [2.71502, 0.138733, 29.022796], [2.709483, 0.147391, 36.816458], [2.715664, 0.154604, 44.695097], [5.428462, 2.872545, 29.022657], [5.436955, 2.874865, 36.816494], [5.444122, 2.882243, 44.695959]]}}, "run_times": ["r²SCAN relaxation of a strained layer in the DFT code, 4 runs (20 atoms): 60 to 90 s each on 16 vCPUs (AMD EPYC, Intel Xeon).", "r²SCAN bands and permittivity of a strained layer in the DFT code, 2 runs (20 atoms): 66 to 180 s each on 16 vCPUs (AMD EPYC, Intel Xeon).", "r²SCAN, HSE06, dielectric-dependent hybrid and spin–orbit levels of a strained layer in the DFT code, 2 runs (20 atoms): 95 to 312 s each on 16 vCPUs (AMD EPYC, Intel Xeon).", "r²SCAN relaxation of the superlattice (120 atoms): 325 s on 16 vCPUs (Intel Xeon)."]}